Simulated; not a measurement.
{"material": "amorphous SiO₂/largely crystalline HfO₂ with an oxide layer of 75% Be and 25% Sc", "family": "dipole layers between amorphous silica and largely crystalline hafnia", "design": {"dopant": "Sc", "codopant": "Be", "share": 75}, "added_cations_1e14_per_cm2": {"Be": 5.44, "Sc": 1.81}, "method": "Learned potentials made this structure. NEP89 quenched the two films, and PET-MAD relaxed them, and then, with every mass set to 25 u, melted the middle of the stack at 5000 K, held it at 3200 K for 4.5 ps, cooled it to 1400 K in 9 ps and then to 100 K, and relaxed it. r²SCAN in our DFT code at 500 eV (PAW, Γ point, dipole correction) then relaxed it for up to 12 steps, towards 0.12 eV/Å. Atoms tagged 0 stayed where the potentials put them, and those tagged 2 moved as one body. The undoped stacks' and crystalline oxides' values were calculated beforehand in our DFT code, with the same PAW files. A threshold shift is the vacuum step of a blank, which is the same stack with a layer of HfO₂, less this stack's.", "check_against_measurements": {"summary": "This method missed its check against measured shifts twice. At first, against the stack with no layer, only three of La, Al, Y, Mg and Sc had the right sign, where four were asked. The blank was brought in after that, and Ti, Ta, Sr and three lanthanides were tried, the last with Y standing in for them in the melt. Differences between layers were then 0.32 V off (root mean square), where 0.25 was allowed and predicting no change gives 0.44. Against the blank, ten of the 11 shifts were too negative, and two of the three measured as positive weren't reproduced. The most negative shift was about twice the largest reported for it, and for the four new elements with negative measured shifts, differences were no better than predicting none. So the check supports a large change's direction, and not its size. Most measured doses are unknown, and two values are inferred from abstracts. The other elements, and the gap, thickness and energy, are unchecked.", "properties": {"threshold shift": {"bar": "missed, with differences between layers 0.32 V off, where 0.25 was allowed and predicting no change gives 0.44, and two of three measured positive shifts not reproduced", "least_change_taken_as_resolved": "0.75 V"}}}, "limits": "There is no silicon channel, gate metal or fixed charge, and the layer was put at the interface by hand. The potentials have no explicit long-range electrostatics. PET-MAD's energies favour large dipoles more than r²SCAN's do, so it probably exaggerates differences between layers. The slab's free faces can set its gap. The melt's height is fixed by an assumed volume for each oxide, which the added thickness mostly repeats.", "zero_of_the_shifts": "The blank only adds HfO₂ to HfO₂, which should shift nothing, yet its vacuum step lies 0.26 ± 0.05 V from that of the stack with no layer, for an unknown cause. So the zero of these shifts is unsure by about that much, and those from the blank were mostly more negative than the measured ones.", "cells": 128, "threshold_shift_V": {"mean": 0.051, "standard_error": 0.065}, "added_thickness_angstrom": {"mean": 1.36, "standard_error": 0.021}, "slab_gap_r2SCAN_plus_HSE06_opening_eV": {"mean": 5.046, "standard_error": 0.041}, "energy_per_cation_from_crystalline_oxide_eV": {"mean": 0.407, "standard_error": 0.031}, "single_cells_shifts_V": [-0.45, 0.19, -0.25, -0.68, 0.4, 1.13, -0.37, 0.6, 0.0, -0.77, -0.28, 0.18, 0.3, -0.94, 0.89, 0.08, -1.51, -0.06, 0.52, 1.38, -0.73, 0.72, 0.99, -0.61, -1.3, 0.6, -1.25, 0.6, 0.53, -0.75, 0.64, -0.06, -0.11, 1.02, 0.24, 0.4, -0.62, -0.72, 0.66, 0.77, 1.28, 0.25, 0.84, 0.25, 0.64, -0.9, 0.76, 1.06, 0.13, 0.24, -0.15, 0.73, 0.11, -1.06, 0.87, 0.85, -0.92, 0.49, 0.29, -0.78, -0.31, 0.18, 1.3, -0.53, -0.3, 0.33, 0.49, 0.49, -0.53, 0.43, 0.21, -0.07, 1.0, 1.25, -0.03, -0.19, 0.12, -1.06, -0.1, -0.91, -1.08, -0.77, -0.07, -1.38, -0.37, 0.0, 0.73, 1.0, -1.27, -0.64, -0.63, 0.45, 0.47, -0.87, -0.06, 0.48, 0.19, 0.82, 1.06, -0.06, -0.43, -1.22, -0.45, 0.39, 1.62, -0.54, 0.23, 0.5, 1.19, -1.12, -0.71, -1.08, -0.03, -0.06, 0.24, -0.36, 1.6, 0.47, -0.99, 0.41, 0.27, 0.87, -0.33, -0.77, -1.01, -0.22, 0.27, 1.62], "report": "Means over 128 cells, each ± its standard error. Learned potentials melted, quenched and relaxed them, and r²SCAN relaxed their middles further.\nThreshold shift from the blank: +0.05 ± 0.06 V. Single cells scatter by 0.73 V, with quartiles of −0.53, +0.12 and +0.54 V.\nThat is a dipole of +0.02 ± 0.02 D for each added cation, counted positive where the hafnia's side is positive.\nFrom the stack with no layer, the shift would be +0.32 ± 0.07 V. The check against measurements didn't settle which zero is better.\nFormal ionic charges on the same atoms, with no electronic screening, would give −0.07 ± 0.27 V from the blank.\nIn 4 of the cells, HSE06 at fixed atoms moves the shift by −0.02 ± 0.03 V. That isn't included.\nNo measured shift was compared for Be.\nMeasured with Sc alone, in other stacks: −0.05 V for a whole film of its oxide, with fixed charge taken out (Adachi et al., ECS Transactions 11(4), 157, 2007).\nBe: effective coordination number 3.2, with Be–O bonds of 1.58 Å. Of its oxygens, 49% also bind Si and 58% Hf. Its depths have a standard deviation of 2.0 Å.\nSc: effective coordination number 4.7, with Sc–O bonds of 2.07 Å. Of its oxygens, 40% also bind Si and 66% Hf. Its depths have a standard deviation of 1.5 Å.\nAgainst the stack with no layer, Si–O–Si bridges change by −2.9 ± 0.2 a cell, and oxygens on just one Si by +5.9 ± 0.4. Against the blank, whose HfO₂ itself opens about two bridges, they change by −0.9 ± 0.2 and +1.8 ± 0.4.\nThickness added to the stack with no layer: +1.36 ± 0.02 Å. The melt was held 1.33 Å taller, by an assumed 18.3 Å³ for each added cation with its oxygen, so this thickness mostly repeats an input.\nGap of the whole slab: 5.05 ± 0.04 eV, against 5.09 in the blank. It is r²SCAN's mean of 3.95 eV, plus the 1.09 eV that HSE06 adds in 4 of the cells.\nIn r²SCAN the highest filled state lies 94% on O, with 25% in the two unmelted outer layers. In r²SCAN the lowest empty state lies 49% on Hf, 39% on O, 9% on Sc, with 61% in the two unmelted outer layers. A state's shares are as our DFT code divides it among the atoms, and another division would give other shares.\nEnergy to take in a cation from BeO (space group 186, relaxed in r²SCAN in VASP) and Sc₂O₃ (space group 206, relaxed in r²SCAN in VASP): +0.41 ± 0.03 eV. It includes what the fast quench leaves in the glass.\nr²SCAN's root mean square force on the melted atoms was 0.16 eV/Å before it relaxed them. The largest force left in a cell has a median of 0.09 eV/Å, and is at most 5.02.", "run_times": ["melt and quench of 2 cells with the learned potential PET-MAD, 64 runs (161 atoms): 1,920 to 4,810 s each on 4 vCPUs (AMD EPYC, Intel Xeon).", "r²SCAN relaxation in our DFT code, 128 runs (161 atoms): 111 to 1,269 s each on 16 vCPUs (AMD EPYC, Intel Xeon).", "HSE06 single point in our DFT code, 4 runs (161 atoms): 605 to 812 s each on 16 vCPUs (AMD EPYC, Intel Xeon)."]}